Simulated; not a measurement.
{"formula": "YAu", "space_group": "Pm-3m", "property": "relaxed structure and ground state", "method": {"name": "revPBE+D3", "program": "dft", "in_general": "The crystal is relaxed with density functional theory in a plane-wave PAW code, using revPBE+D3, with spin. That is revPBE, a GGA functional, with the D3(BJ) correction for dispersion forces. DFT starts from a learned potential's guess (PET-MAD or PET-OMat) where that lies near the starting structure, and from the starting structure too where the guess goes far. A few collinear magnetic orders are tried wherever a moment survives, and the relaxation keeps the starting symmetry unless such an order lowers it. All this is at 0 K, for perfectly ordered crystals, without zero-point energy, spin–orbit coupling or a Hubbard U."}, "values": {"volume_Å3_per_atom": 22.24, "density_g_per_cm3": 10.67, "formation_energy_eV_per_atom": -0.842, "band_gap_eV": 0.0, "magnetic_order": "none"}, "structure": {"cell": {"a": 3.543}, "sites": [["Y", "1a", 0, 0, 0], ["Au", "1b", 0.5, 0.5, 0.5]], "relaxed_in": "revPBE+D3", "starting_structure": "a measured one from the Crystallography Open Database", "before_relaxation": {"space_group": "Pm-3m", "cell": {"a": 3.559}, "sites": [["Y", "1a", 0, 0, 0], ["Au", "1b", 0.5, 0.5, 0.5]]}}, "measured": ["Measured at an unlisted temperature: a = 3.559 Å (Chao et al., Journal of Applied Physics, 1963; COD 1510318). The relaxed volume is 1.3% smaller."], "notes_on_the_results": {"notes": ["Relaxed YAu: space group Pm-3m, 2 atoms in the primitive cell, 22.24 Å³ per atom, 10.67 g/cm³", "Neighbours: Y has 8 Au at 3.07 Å and 6 Y at 3.54 Å. Au has 8 Y at 3.07 Å and 6 Au at 3.54 Å.", "Formation energy: −0.842 eV per atom, from hcp Y (space group P6_3/mmc) and fcc Au (space group Fm-3m).", "Magnetism: no moments. No lower state came from starting with parallel or opposed spins.", "Band gap (revPBE+D3): none, so it is a metal. The density of states at the Fermi level, averaged over about 0.1 eV, is 0.57 per eV per atom."]}, "run_times": {"this_calculation": ["revPBE+D3 single point, 10 runs: from 1 s (2 atoms, 256 k-points, spin-polarised) to 4 s (4 atoms, 686 k-points, spin-polarised, light settings) on 4 vCPUs (AMD EPYC), summing to 19 s.", "revPBE+D3 relaxation, 2 runs (2 atoms): 4 s (2,048 k-points, 5 steps) and 5 s (4,394 k-points, 4 steps) on 4 vCPUs (AMD EPYC).", "revPBE+D3 single point with band energies (2 atoms, 11×11×11 k-mesh, bands at 176 k-points): 2 s on 4 vCPUs (AMD EPYC).", "s-dftd3, D3 dispersion energies at several volumes (2 atoms): 2 s on 4 vCPUs (Intel Xeon).", "Together these used 2.1 vCPU-minutes."]}}